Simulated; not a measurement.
{"formula": "Ra2Mg(BO3)2", "space_group": "R-3m", "property": "elastic stiffness", "method": {"name": "r²SCAN, from the stresses under strains of about 1% with the atoms relaxed, at 0 K", "program": "dft", "known_error": "In our tests of r²SCAN on semiconductors and insulators without moments, the bulk modulus was typically 6% from the measured one (167 crystals), and the shear modulus 4%, mostly too high (57)."}, "notes": ["The constants are the independent ones, in Voigt's notation, with x along a and y in the plane of a and b.", "The first three moduli are a polycrystal's, as Hill's means of Reuss's and Voigt's bounds, and they give the sound speeds and the Debye temperature. The hydrostatic bulk modulus is a single crystal's, in the limit of zero pressure. The minimum conductivity is Cahill's estimate of what vibrations alone would carry in the same solid fully disordered, at high temperature, and isn't the crystal's.", "An elastically stable crystal can still have unstable vibrations.", "The values leave out spin–orbit coupling.", "The remaining notes are on the crystal's structure and ground state.", "Nearly all the compounds of Ra from which the hull is built are copies of like elements' compounds, so a missing competing phase is likelier than usual.", "The gap in r²SCAN is typically 20 to 30% too narrow, by our tests."], "caution": "Some of these results are doubtful; see the notes after them.", "structure": {"cell": {"a": 5.435, "c": 17.055}, "sites": [["Ra", "6c", 0, 0, 0.2244], ["Mg", "3a", 0, 0, 0], ["B", "6c", 0, 0, 0.4071], ["O", "18h", 0.1476, 0.8524, 0.5937]], "relaxed_in": "r²SCAN", "starting_structure": "a calculated one, made by putting other elements into a structure from the Materials Project or the Crystallography Open Database, with its cell estimated from like compounds, by learned potentials and a fit to DFT's volumes"}, "values": {"bulk_modulus_GPa": 89.2, "shear_modulus_GPa": 29.9, "young_modulus_GPa": 80.7, "poisson_ratio": 0.35, "elastically_stable": true, "elastic_constants_GPa": {"C11": 206, "C12": 105, "C13": 45.2, "C33": 93.6, "C44": 18.2, "C14": 16.0}, "density_g_per_cm3": 6.78, "hydrostatic_bulk_modulus_GPa": 78.8, "bulk_modulus_bounds_GPa": [78.8, 99.7], "shear_modulus_bounds_GPa": [21.6, 38.2], "universal_anisotropy_index": 4.1, "bulk_over_shear_modulus": 2.98, "young_moduli_along_x_y_z_GPa": [115, 115, 80.5], "linear_compressibilities_along_x_y_z_per_TPa": [1.93, 1.93, 8.82], "longitudinal_sound_speed_km_per_s": 4.36, "transverse_sound_speed_km_per_s": 2.1, "mean_sound_speed_km_per_s": 2.36, "debye_temperature_K": 297, "minimum_lattice_thermal_conductivity_W_per_m_K": 0.85}, "ground_state": {"method": "r²SCAN", "program": "dft", "energy_above_hull_meV_per_atom": 0, "magnetic_order": "none"}, "notes_on_the_results": {"notes": ["The crystal is so anisotropic that its polycrystal's shear modulus, and what follows from that, is only a rough guide."]}, "run_times": {"this_property": ["r²SCAN relaxation in a fixed cell for the elastic constants, 5 runs (11 atoms, 162 k-points): from 31 s (6 steps) to 2.2 min (8 steps) on 4 vCPUs, summing to 5.2 min."]}}